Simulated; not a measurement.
{"formula": "Ag4SiO4", "space_group": "P4_2/n", "property": "shifts of the vibrations at Γ with pressure", "method": {"name": "harmonic modes at Γ, from force constants by perturbation theory in r²SCAN, in cells with 2% less and more volume, with the shape and atoms relaxed", "program": "The DFT code, with our own scripts for the modes and their slopes", "known_error": "In our tests on 14 insulators without moments, half of 62 measured slopes, all under 10 cm⁻¹ per GPa, were met within 0.4, and nine in ten within 1.1."}, "notes": ["A Grüneisen parameter is −d ln ν/d ln V, and a slope is that times the frequency over the bulk modulus, both at zero pressure and 0 K.", "Under 50 cm⁻¹ neither a Grüneisen parameter nor a slope counts as a value, since a small error in the forces can change them much.", "In our tests, two codes' Grüneisen parameters differed by up to 0.15 for lines above 170 cm⁻¹, and mostly by up to 0.4 for those from 90 to 150, and none under 90 was compared. For a line near 90 cm⁻¹ that pressure softens fast, they were −5.9 and −4.4.", "Polar modes are taken at their transverse frequencies.", "The remaining notes are on the crystal's structure and ground state.", "r²SCAN puts Cu's and Ag's filled d levels too high, so such a compound's gap is typically 0.8 to 1.5 eV too narrow, and can close."], "values": {"highest_mode_slope_cm-1_per_GPa": 5.5, "highest_mode_gruneisen_parameter": 0.41, "least_gruneisen_parameter_of_modes_from_50_cm-1": -1.1, "modes": [{"frequency_cm-1": 45, "symmetry": "Bu", "allowed_in": "neither Raman nor infrared", "gruneisen_parameter": null, "slope_cm-1_per_GPa": null, "kinetic_energy_and_motion": "Ag 100%"}, {"frequency_cm-1": 53, "symmetry": "Eu", "allowed_in": "infrared", "gruneisen_parameter": 1.6, "slope_cm-1_per_GPa": 1.3, "kinetic_energy_and_motion": "Ag 98%"}, {"frequency_cm-1": 63, "symmetry": "Eg", "allowed_in": "Raman", "gruneisen_parameter": -1.1, "slope_cm-1_per_GPa": -1.1, "kinetic_energy_and_motion": "Ag 93%"}, {"frequency_cm-1": 67, "symmetry": "Bu", "allowed_in": "neither Raman nor infrared", "gruneisen_parameter": 3.3, "slope_cm-1_per_GPa": 3.4, "kinetic_energy_and_motion": "Ag 94%"}, {"frequency_cm-1": 68, "symmetry": "Bg", "allowed_in": "Raman", "gruneisen_parameter": 1.4, "slope_cm-1_per_GPa": 1.5, "kinetic_energy_and_motion": "Ag 100%"}, {"frequency_cm-1": 70, "symmetry": "Ag", "allowed_in": "Raman", "gruneisen_parameter": -1.0, "slope_cm-1_per_GPa": -1.1, "kinetic_energy_and_motion": "Ag 100%"}, {"frequency_cm-1": 71, "symmetry": "Eg", "allowed_in": "Raman", "gruneisen_parameter": 0.8, "slope_cm-1_per_GPa": 0.9, "kinetic_energy_and_motion": "Ag 98%"}, {"frequency_cm-1": 72, "symmetry": "Au", "allowed_in": "infrared", "gruneisen_parameter": 2.9, "slope_cm-1_per_GPa": 3.1, "kinetic_energy_and_motion": "Ag 95%"}, {"frequency_cm-1": 79, "symmetry": "Eu", "allowed_in": "infrared", "gruneisen_parameter": 0.2, "slope_cm-1_per_GPa": 0.2, "kinetic_energy_and_motion": "Ag 87%"}, {"frequency_cm-1": 79, "symmetry": "Bg", "allowed_in": "Raman", "gruneisen_parameter": 3.4, "slope_cm-1_per_GPa": 4.0, "kinetic_energy_and_motion": "Ag 100%"}, {"frequency_cm-1": 85, "symmetry": "Au", "allowed_in": "infrared", "gruneisen_parameter": 1.9, "slope_cm-1_per_GPa": 2.5, "kinetic_energy_and_motion": "Ag 91%"}, {"frequency_cm-1": 87, "symmetry": "Ag", "allowed_in": "Raman", "gruneisen_parameter": 4.8, "slope_cm-1_per_GPa": 6.3, "kinetic_energy_and_motion": "Ag 100%"}, {"frequency_cm-1": 88, "symmetry": "Eg", "allowed_in": "Raman", "gruneisen_parameter": 1.2, "slope_cm-1_per_GPa": 1.5, "kinetic_energy_and_motion": "Ag 80%, O 18%"}, {"frequency_cm-1": 99, "symmetry": "Ag", "allowed_in": "Raman", "gruneisen_parameter": 0.4, "slope_cm-1_per_GPa": 0.6, "kinetic_energy_and_motion": "Ag 83%, O 17%"}, {"frequency_cm-1": 129, "symmetry": "Bu", "allowed_in": "neither Raman nor infrared", "gruneisen_parameter": 0.5, "slope_cm-1_per_GPa": 0.9, "kinetic_energy_and_motion": "Ag 73%, O 27%"}, {"frequency_cm-1": 147, "symmetry": "Bg", "allowed_in": "Raman", "gruneisen_parameter": 0.2, "slope_cm-1_per_GPa": 0.4, "kinetic_energy_and_motion": "Ag 52%, O 26%, Si 22%"}, {"frequency_cm-1": 175, "symmetry": "Bg", "allowed_in": "Raman", "gruneisen_parameter": 0.27, "slope_cm-1_per_GPa": 0.7, "kinetic_energy_and_motion": "O 48%, Ag 40%"}, {"frequency_cm-1": 241, "symmetry": "Au", "allowed_in": "infrared", "gruneisen_parameter": 0.58, "slope_cm-1_per_GPa": 2.1, "kinetic_energy_and_motion": "O 50%, Si 27%, Ag 23%; shifts SiO₄ groups"}, {"frequency_cm-1": 250, "symmetry": "Eg", "allowed_in": "Raman", "gruneisen_parameter": 1.31, "slope_cm-1_per_GPa": 5.0, "kinetic_energy_and_motion": "O 61%, Si 29%; shifts SiO₄ groups"}, {"frequency_cm-1": 252, "symmetry": "Eu", "allowed_in": "infrared", "gruneisen_parameter": 1.09, "slope_cm-1_per_GPa": 4.2, "kinetic_energy_and_motion": "O 79%"}, {"frequency_cm-1": 279, "symmetry": "Ag", "allowed_in": "Raman", "gruneisen_parameter": 1.15, "slope_cm-1_per_GPa": 4.9, "kinetic_energy_and_motion": "O 92%; turns SiO₄ groups"}, {"frequency_cm-1": 293, "symmetry": "Bu", "allowed_in": "neither Raman nor infrared", "gruneisen_parameter": 1.71, "slope_cm-1_per_GPa": 7.6, "kinetic_energy_and_motion": "O 70%, Ag 30%; turns SiO₄ groups"}, {"frequency_cm-1": 340, "symmetry": "Eg", "allowed_in": "Raman", "gruneisen_parameter": 0.81, "slope_cm-1_per_GPa": 4.2, "kinetic_energy_and_motion": "O 79%; turns SiO₄ groups"}, {"frequency_cm-1": 348, "symmetry": "Eu", "allowed_in": "infrared", "gruneisen_parameter": 0.53, "slope_cm-1_per_GPa": 2.8, "kinetic_energy_and_motion": "O 62%, Si 19%, Ag 19%; stretches Ag–O"}, {"frequency_cm-1": 435, "symmetry": "Au", "allowed_in": "infrared", "gruneisen_parameter": 0.78, "slope_cm-1_per_GPa": 5.1, "kinetic_energy_and_motion": "O 81%, Si 16%; bends SiO₄ groups"}, {"frequency_cm-1": 447, "symmetry": "Bu", "allowed_in": "neither Raman nor infrared", "gruneisen_parameter": 0.25, "slope_cm-1_per_GPa": 1.7, "kinetic_energy_and_motion": "O 98%; bends SiO₄ groups"}, {"frequency_cm-1": 459, "symmetry": "Bg", "allowed_in": "Raman", "gruneisen_parameter": 0.88, "slope_cm-1_per_GPa": 6.1, "kinetic_energy_and_motion": "O 86%; bends SiO₄ groups"}, {"frequency_cm-1": 484, "symmetry": "Ag", "allowed_in": "Raman", "gruneisen_parameter": 0.08, "slope_cm-1_per_GPa": 0.6, "kinetic_energy_and_motion": "O 91%; bends SiO₄ groups"}, {"frequency_cm-1": 496, "symmetry": "Eu", "allowed_in": "infrared", "gruneisen_parameter": 0.18, "slope_cm-1_per_GPa": 1.4, "kinetic_energy_and_motion": "O 77%, Si 19%; bends SiO₄ groups"}, {"frequency_cm-1": 504, "symmetry": "Bg", "allowed_in": "Raman", "gruneisen_parameter": 0.04, "slope_cm-1_per_GPa": 0.3, "kinetic_energy_and_motion": "O 78%, Si 19%; bends SiO₄ groups"}, {"frequency_cm-1": 512, "symmetry": "Au", "allowed_in": "infrared", "gruneisen_parameter": -0.15, "slope_cm-1_per_GPa": -1.2, "kinetic_energy_and_motion": "O 86%; bends SiO₄ groups"}, {"frequency_cm-1": 517, "symmetry": "Eg", "allowed_in": "Raman", "gruneisen_parameter": 0.04, "slope_cm-1_per_GPa": 0.3, "kinetic_energy_and_motion": "O 76%, Si 18%; bends SiO₄ groups"}, {"frequency_cm-1": 829, "symmetry": "Ag", "allowed_in": "Raman", "gruneisen_parameter": 0.44, "slope_cm-1_per_GPa": 5.5, "kinetic_energy_and_motion": "O 100%; stretches Si–O symmetrically"}, {"frequency_cm-1": 834, "symmetry": "Bu", "allowed_in": "neither Raman nor infrared", "gruneisen_parameter": 0.43, "slope_cm-1_per_GPa": 5.4, "kinetic_energy_and_motion": "O 99%; stretches Si–O symmetrically"}, {"frequency_cm-1": 862, "symmetry": "Au", "allowed_in": "infrared", "gruneisen_parameter": 0.5, "slope_cm-1_per_GPa": 6.6, "kinetic_energy_and_motion": "O 59%, Si 41%; stretches Si–O antisymmetrically"}, {"frequency_cm-1": 867, "symmetry": "Eu", "allowed_in": "infrared", "gruneisen_parameter": 0.45, "slope_cm-1_per_GPa": 5.9, "kinetic_energy_and_motion": "O 58%, Si 42%; stretches Si–O antisymmetrically"}, {"frequency_cm-1": 868, "symmetry": "Bg", "allowed_in": "Raman", "gruneisen_parameter": 0.5, "slope_cm-1_per_GPa": 6.6, "kinetic_energy_and_motion": "O 61%, Si 38%; stretches Si–O antisymmetrically"}, {"frequency_cm-1": 884, "symmetry": "Eg", "allowed_in": "Raman", "gruneisen_parameter": 0.41, "slope_cm-1_per_GPa": 5.5, "kinetic_energy_and_motion": "O 58%, Si 42%; stretches Si–O antisymmetrically"}], "bulk_modulus_GPa": 66, "percent_change_of_axes_for_1_percent_of_volume": {"a": 0.02, "c": 0.96}}, "structure": {"origin_choice": 2, "cell": {"a": 7.415, "c": 4.758}, "sites": [["Ag", "8g", 0.0733, 0.6389, 0.208], ["Si", "2a", 0.25, 0.25, 0.25], ["O", "8g", 0.0794, 0.1871, 0.0549]], "relaxed_in": "r²SCAN", "starting_structure": "a measured one from the Crystallography Open Database"}, "ground_state": {"method": "r²SCAN", "program": "dft", "energy_above_hull_meV_per_atom": 0, "magnetic_order": "none"}, "notes_on_the_results": {"notes": ["A separate calculation of its harmonic spectrum, by frozen waves, found no imaginary mode at its own wavevectors."]}, "run_times": {"this_property": ["r²SCAN relaxation in a fixed cell, 7 runs (18 atoms, 144 k-points): from 8 s (1 step) to 17 s (5 steps) on 16 vCPUs (AMD EPYC), summing to 95 s.", "r²SCAN DFPT Γ-point phonons with their ground state, 4 runs (18 atoms): from 54 s (90 k-points) to 4.4 min (350 k-points) on 16 vCPUs (Intel Xeon), summing to 13 min.", "Together these used 4.0 vCPU-hours."]}}